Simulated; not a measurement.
{"formula": "Ba2Ca3Au4", "space_group": "P2_1/c", "property": "orbital make-up of the electronic states", "method": {"name": "r²SCAN, with Löwdin's projections of the states", "program": "our DFT code", "known_error": "In our tests on 61 crystals, our DFT code and VASP agreed within 0.05 eV on a centre and 1 point on a share nine times in ten, but another choice of orbitals often changes a share by 10 to 60% of itself, and typically moves a centre by 0.1 eV, or by 0.3 for an early metal's d and 0.7 for a metal's p."}, "notes": ["Our DFT code projects the states on free atoms' orbitals, made orthogonal by Löwdin's method, and our own script averages over energy, so counts and shares are approximate.", "A shell's centre is the mean energy of the middle 80% of its filled states, over all its element's atoms, and its marks are the means around their 10% and 90% points. Its count includes its share of the bonds, so a formally empty shell has one too.", "Energies are from the Fermi level, and states are counted down to −12 eV, or −17 for Ba 5p. A shell may have gaps between its marks, so its centre is a mean and needn't be a level. Weight in a distant band can pull a mark far out, and the centre too.", "Densities of states are of both spins, and are converged to about 5%, except beside narrow peaks and in dips. Those at the Fermi level are averaged over about 0.1 eV, so beside a steep edge they take in its tail.", "The empty d shells of Ba and Ca are projected on for the shares, and not for the counts.", "The d shells of Ba and Ca are wide enough to take in part of the neighbours' states, so their weight at the Fermi level can be too high.", "These states are calculated without spin–orbit coupling, which would split Au 5d and Ba 5p."], "caution": "Some of these results are doubtful; see the notes after them.", "structure": {"cell": {"a": 8.294, "b": 8.313, "c": 8.19, "beta": 109.68}, "sites": [["Ba", "4e", 0.3083, 0.1733, 0.4346], ["Ca", "2a", 0, 0, 0], ["Ca", "4e", 0.2482, 0.6681, 0.2515], ["Au", "4e", 0.0012, 0.6269, 0.872], ["Au", "4e", 0.4123, 0.5416, 0.6299]], "relaxed_in": "r²SCAN", "starting_structure": "a calculated one from the Alexandria database"}, "values": {"filled_shells": {"Ba 5p": {"electrons_per_atom": 6.0, "centre_eV": -14.24, "lower_mark_eV": -14.4, "upper_mark_eV": -14.1}, "Au 5d": {"electrons_per_atom": 9.9, "centre_eV": -4.77, "lower_mark_eV": -5.3, "upper_mark_eV": -4.3}}, "states_at_the_fermi_level_per_eV_per_atom": 0.54, "mean_states_per_eV_per_atom_in_ranges_from_the_fermi_level": {"−1.5 to 0 eV": 0.42, "−0.3 to 0 eV": 0.53, "0 to 0.3 eV": 0.65, "0 to 1.5 eV": 0.96}, "shares_at_the_fermi_level_percent": {"Ba 5d": 32, "Ca 3d": 23, "Au 5d": 3, "the rest": 42}, "states_at_the_fermi_level_per_eV_per_atom_of_its_element": {"Ba 5d": 0.79, "Ca 3d": 0.37, "Au 5d": 0.034}}, "ground_state": {"method": "r²SCAN", "program": "our DFT code", "energy_above_hull_meV_per_atom": 0, "magnetic_order": "none"}, "notes_on_the_results": {"notes": ["Within 1.5 eV of the Fermi level the density of states, per eV and atom and averaged over about 0.1 eV, is highest (1.46) at +0.85 eV. It stays above half of that from +0.38 to +1.43 eV. Within 1.5 eV of the Fermi level it is lowest (0.26) at the lower end of that range.", "The rest of the states lies in shells that aren't named, such as most elements' outer s, or in no orbital, as between the atoms. At the Fermi level it is so large that the named shells are a poor description. Most metals' empty p shells aren't projected on, so their neighbours' counts and shares take in part of that weight."]}, "run_times": {"this_property": ["Our DFT code, r²SCAN single point with density of states, 2 runs (18 atoms, 5×5×5 k-mesh, 648-point k-mesh for the density of states): 85 s to 2.0 min each on 16 vCPUs (AMD EPYC).", "Of these, the runs added for the analysis of the shells (methods run: r²SCAN) used 23 vCPU-minutes.", "Of these, the runs added for the analysis of the Fermi level (methods run: r²SCAN) used 33 vCPU-minutes.", "A calculation may also rest on runs that weren't added for it."]}}